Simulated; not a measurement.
{"formula": "SrGdCuTeS2", "space_group": "Cmcm", "property": "band gap", "method": {"name": "HSE06, without phonons or spin–orbit coupling, but for the values that name the coupling", "program": "dft", "known_error": "In our tests on 80 compounds of Cu or Ag, HSE06 missed the measured gap by 0.35 eV on average, and was usually too narrow."}, "notes": ["Whether the gap is direct is judged in the zone of the magnetic cell, which is twice as large as the crystal's primitive cell and folds its bands.", "That is with the moments along c, and is only an estimate, since a magnet's band edges may be other states in the two methods.", "The remaining notes are on the crystal's structure and ground state.", "r²SCAN+rVV10 can choose the wrong magnetic order, or give one to a crystal that really has none."], "structure": {"cell": {"a": 4.037, "b": 13.887, "c": 11.028}, "sites": [["Sr", "4c", 0, 0.214, 0.25], ["Gd", "4a", 0, 0, 0], ["Cu", "4c", 0, 0.5207, 0.25], ["Te", "4c", 0, 0.9009, 0.25], ["S", "8f", 0, 0.379, 0.582]], "relaxed_in": "r²SCAN+rVV10", "starting_structure": "a calculated one from the Open Quantum Materials Database"}, "values": {"band_gap_eV": 1.51, "gap_type": "indirect, but nearly direct", "least_direct_gap_eV": 1.53, "band_gap_with_spin_orbit_eV": 1.46}, "ground_state": {"method": "r²SCAN+rVV10", "program": "dft", "energy_above_hull_meV_per_atom": 59, "band_gap_eV": 1.07, "band_gap_with_spin_orbit_eV": 1.02, "magnetic_order": "antiferromagnetic"}, "notes_on_the_results": {"notes": ["The gap with spin–orbit coupling is HSE06's, less the 0.05 eV that the coupling takes from the gap in r²SCAN+rVV10 on this structure."]}, "run_times": {"this_property": ["HSE06 single point with band energies (24 atoms, 12 k-points, bands at 3 k-points, spin-polarised): 62 s on 32 vCPUs (Intel Xeon).", "PBEsol+U single point (24 atoms, 4 k-points, spin-polarised): 28 s on 4 vCPUs (Intel Xeon).", "HSE06 single point (24 atoms, 12 k-points, spin-polarised): 63 s on 32 vCPUs (Intel Xeon).", "Together these used 69 vCPU-minutes."]}}